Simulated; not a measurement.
{"formula": "LuFe2Si2", "space_group": "I4/mmm", "property": "surface energy and work function", "of": {"face": "(1 0 3)", "termination": "Fe, with Si at 0.22 Å beneath it as cut"}, "method": {"name": "r²SCAN on a slab", "program": "dft", "known_error": "In our r²SCAN tests on four faces of Fe and Ni, work functions were 0.25 to 1.0 eV too low, and Fe's mean surface energy matched measurement; other magnets' are untested."}, "notes": ["The slab was started in the crystal's magnetic order, and no other was tried at the face.", "The surface stress is rough: in our test on one face of a metal, it went from 0.8 to 1.9 N/m with the mesh and the thickness.", "The moments are sizes, for each element's outermost atoms, however deep those lie. Each is within a sphere whose radius is about 0.4 of its atom's shortest bond, so a change in that bond at the face changes the value by that alone.", "The slab is bare and stoichiometric. A learned potential (PET-OMat) chose its cut and starting positions, from which r²SCAN relaxed it. A reconstruction may have been missed, and no other thickness was tried.", "The remaining notes are on the crystal's structure and ground state.", "r²SCAN can give a metal moments that are too large, or that the real one lacks, and can choose the wrong order."], "caution": "The crystal's structure or ground state is in some doubt; see the notes after the results.", "structure": {"cell": {"a": 3.788, "c": 10.427}, "sites": [["Lu", "2a", 0, 0, 0], ["Fe", "4d", 0, 0.5, 0.25], ["Si", "4e", 0, 0, 0.388]], "relaxed_in": "r²SCAN", "starting_structure": "a calculated one from the Materials Project", "slab": {"atoms": 25, "thickness_A": 12.8, "surface_cell": {"a": 3.79, "b": 7.94, "gamma": 103.8}}}, "values": {"surface_energy_J_per_m2": 1.71, "work_function_eV": 4.07, "tensile_surface_stress_averaged_over_directions_N_per_m": 0.6, "outer_atoms_move_out_from_slab_middle_A": {"Fe": -0.36}, "moment_within_spheres_of_topmost_atoms_μB": {"Fe": 2.52}, "their_moment_within_spheres_in_the_crystal_μB": {"Fe": 2.55}}, "ground_state": {"method": "r²SCAN", "program": "dft", "energy_above_hull_meV_per_atom": 0, "magnetic_order": "ferromagnetic"}, "notes_on_the_results": {"notes": ["The cut breaks 20.5 Lu–Fe (3.22 Å), 13.7 Lu–Si (2.92 Å), 6.8 Fe–Fe (2.68 Å), 6.8 Fe–Si (2.38 Å) and 3.4 Si–Si (2.34 Å) bonds per nm², for the two new faces together.", "The remaining notes are on the crystal's structure and ground state.", "Learned potentials relaxed some other structures of this formula and put them higher, and DFT didn't calculate them, so one may still be lower."]}, "run_times": {"this_property": ["The learned potential PET-OMat, first guess at the structure, which DFT may not use (5 atoms): 10 s on 4 vCPUs (AMD EPYC).", "The learned potential PET-OMat, screening and relaxations of candidate slabs, 3 runs (at most 96 atoms): from 32 s (1 face) to 1.8 min (12 faces) on 16 vCPUs (Intel Xeon), summing to 3.3 min.", "r²SCAN relaxation in a fixed cell, 5 runs (spin-polarised, cell with vacuum): from 55 s (15 atoms, 100 k-points, 5 steps) to 3.1 min (30 atoms, 40 k-points, 7 steps) on 16 vCPUs, summing to 8.6 min.", "r²SCAN single point, 9 runs (spin-polarised): from 23 s (5 atoms, 2,925 k-points) to 2.4 min (30 atoms, 121 k-points, cell with vacuum) on 16 vCPUs, summing to 9.8 min.", "r²SCAN single point (5 atoms, 2,730 k-points, spin-polarised): 2.3 min on 4 vCPUs (Intel Xeon).", "Together these used 5.9 vCPU-hours.", "These runs were for 5 cuts of its faces together."]}}